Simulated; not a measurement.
{"formula": "TbP5O14", "space_group": "P2_1/c", "property": "refractive index and optical absorption", "method": {"name": "r²SCAN by independent particles, moved to HSE06's gap, without excitons, local fields, phonons or spin–orbit coupling", "program": "our DFT code", "known_error": "We have no test with 4f electrons held in the core, and in our tests on 54 other crystals with direct gaps over 1.2 eV, it missed the refractive index measured below the gap by 3% on average."}, "notes": ["The 4f electrons of Tb are held in the core, so every transition from or to them is missing, and the real crystal can absorb light below these onsets.", "The onsets share the error of HSE06's gap. In our tests on 19 crystals other than halides to which it gave over 6 eV, HSE06 missed the measured gap, mostly an edge of absorption, by 0.65 eV on average, and was usually too narrow.", "The remaining notes are on the crystal's structure and ground state.", "Tb is calculated as trivalent, with its 4f electrons held in the core, so their moment and levels are left out. Its PAW file is pslibrary's, regenerated with an added f projector that was set by agreement with VASP.", "Tb's filled 4f level can really lie above the anions' bands, and narrow the gap greatly.", "The gap in r²SCAN is usually too narrow, unless a real 4f level lies inside it."], "values": {"refractive_index_at_long_wavelengths": 1.61, "electronic_permittivity": 2.6, "refractive_index_at_589_nm": 1.62, "refractive_index_at_589_nm_by_polarisation": {"at 26° from c": 1.61, "at 26° from a": 1.62, "along b": 1.64}, "birefringence_at_long_wavelengths": 0.023, "birefringence_at_589_nm": 0.024, "abbe_number": 81, "onset_of_direct_absorption_at_1_per_μm_eV": 8.27, "onset_above_band_gap_eV": 0.74, "onset_of_direct_absorption_at_10_per_μm_eV": 8.68, "direct_absorption_at_589_nm_per_μm": 0, "efficiency_of_an_ideal_solar_cell_0.5_μm_thick_by_direct_absorption_percent": 0.0}, "structure": {"cell": {"a": 8.728, "b": 8.876, "c": 12.895, "beta": 90.62}, "sites": [["Tb", "4e", 0.2224, 0.1906, 0.0015], ["P", "4e", 0.0098, 0.5068, 0.7008], ["P", "4e", 0.1835, 0.7438, 0.5001], ["P", "4e", 0.2522, 0.5461, 0.1657], ["P", "4e", 0.2747, 0.5514, 0.8355], ["P", "4e", 0.492, 0.0034, 0.8295], ["O", "4e", 0.0293, 0.687, 0.9938], ["O", "4e", 0.0859, 0.1192, 0.8539], ["O", "4e", 0.0892, 0.1174, 0.1476], ["O", "4e", 0.087, 0.5695, 0.2079], ["O", "4e", 0.1316, 0.6015, 0.7691], ["O", "4e", 0.2084, 0.5795, 0.4992], ["O", "4e", 0.2656, 0.0975, 0.3838], ["O", "4e", 0.2782, 0.0947, 0.609], ["O", "4e", 0.2756, 0.6934, 0.1011], ["O", "4e", 0.2941, 0.6864, 0.9122], ["O", "4e", 0.3605, 0.5791, 0.26], ["O", "4e", 0.4139, 0.5824, 0.7635], ["O", "4e", 0.4156, 0.1163, 0.1211], ["O", "4e", 0.4211, 0.1255, 0.8902]], "relaxed_in": "r²SCAN", "starting_structure": "a calculated one from the Materials Project"}, "ground_state": {"method": "r²SCAN", "program": "our DFT code", "energy_above_hull_meV_per_atom": 0, "magnetic_order_without_4f_moments": "none"}, "notes_on_the_results": {"notes": ["Every transition is moved up by 1.21 eV, which makes the least direct gap 7.53 eV, as in HSE06. That is also its band gap.", "The transition across r²SCAN's least direct gap, at Γ, is forbidden or nearly so: its Kane energy 2|p|²/m is under 0.01 eV. The first transition at that point whose mean Kane energy is 1 eV or more lies 0.89 eV higher.", "Direct absorption that is under 1 per μm, but can still matter in a thick piece, begins at the least direct gap of 7.53 eV.", "Some polarisation reaches 1 per μm at 8.15 eV, and at 8.40 eV all of them do, a spread of 0.25 eV. The first polarisation lies along a and the last at 14° from c, 75° apart.", "Up to 15 eV, the mean ε₂, smoothed by 0.1 eV, has a peak of 3.5 at 11.0 eV."]}, "run_times": {"this_property": ["Our DFT code, HSE06 single point with band energies (80 atoms, 8 k-points, bands at 4 k-points): 10 min on 32 vCPUs (AMD EPYC).", "Our DFT code, r²SCAN single point with independent-particle optics (80 atoms, 24 k-points, 12-point k-mesh for the optics, 496 bands, k·p interpolation between the k-points): 1.9 min on 16 vCPUs (AMD EPYC).", "Our DFT code, r²SCAN single point with independent-particle optics (80 atoms, 24 k-points, 1 k-point for the optics, 174 empty bands): 64 s on 16 vCPUs (AMD EPYC).", "Together these used 6.1 vCPU-hours."]}}